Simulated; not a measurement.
{"formula": "CdSe", "space_group": "P6_3mc", "property": "thermal expansion", "method": {"name": "the quasi-harmonic approximation to first order (Grüneisen's relation), by finite displacements in r²SCAN+rVV10", "program": "The DFT code for the forces and stresses, with our own scripts for the phonons and their sums", "known_error": "In our test of r²SCAN on 31 insulators without moments, mostly simple and all bonded in three dimensions, the mean coefficient near 300 K was typically 9% from the measured one, and nine in ten were within 20%, while the seven whose axes were compared, all uniaxial, were typically 1 × 10⁻⁶/K off along an axis and 4 at worst, which a crystal that expands more may exceed."}, "notes": ["The phonons are frozen waves at 14 special wavevectors, in supercells of up to 24 atoms, with the crystal pulled and pushed by up to 0.8%.", "The modes and the stiffness are kept as at 0 K, so above 300 K a real crystal's coefficient usually rises further than these do.", "The full quasi-harmonic approximation, which lets the crystal soften as it swells, tends to overshoot in insulators. Here it takes each frequency as a straight line in the strain, which raised its value by 1 to 8% in our test on seven cubic crystals.", "Left out are defects, melting and other changes of phase, and any anharmonicity beyond the modes' shift with strain.", "A mean coefficient is over the directions, and at one temperature unless a range is named. The bulk moduli are Reuss's bound. Those at 0 and 300 K are the static lattice's at those temperatures' volumes, so they have only the softening that comes from swelling. The modes are grouped by frequency, and their Grüneisen parameters are weighted by heat capacity. Those, the thermal pressures and any compliances are at the volume of 0 K with zero-point motion, and the mean coefficient is the thermal pressure over three times the modulus there."], "caution": "Some of these results are doubtful; see the notes after them.", "structure": {"cell": {"a": 4.317, "c": 7.041}, "sites": [["Cd", "2b", "1/3", "2/3", 0], ["Se", "2b", "1/3", "2/3", 0.3759]], "relaxed_in": "r²SCAN+rVV10", "starting_structure": "a measured one from the Crystallography Open Database"}, "values": {"mean_linear_expansion_at_300_K_1e-6_per_K": 3.2, "expansion_by_axis_at_300_K_1e-6_per_K": {"a": 3.5, "b": 3.5, "c": 2.6}, "thermal_pressure_by_axis_at_300_K_MPa_per_K": {"a": 0.52, "b": 0.52, "c": 0.49}, "compliances_at_0_K_per_TPa": {"S11 + S12": 12.2, "S13": -5.85, "S33": 17.7}, "mean_linear_expansion_by_temperature_1e-6_per_K": {"100 K": null, "200 K": 2.6, "300 K": 3.2, "400 K": 3.4, "500 K": 3.5, "700 K": 3.6, "1000 K": 3.6, "1300 K": 3.6}, "mean_linear_expansion_from_300_to_1000_K_1e-6_per_K": 3.5, "fully_quasi_harmonic_expansion_at_300_K_1e-6_per_K": 3.3, "mean_gruneisen_parameter_at_300_K": 0.36, "mean_frequency_by_third_of_the_modes_cm-1": {"lowest": 42, "middle": 142, "highest": 186}, "gruneisen_parameter_by_third_of_the_modes": {"lowest": -1.9, "middle": 1.4, "highest": 1.7}, "part_of_mean_expansion_by_third_of_the_modes_1e-6_per_K": {"lowest": -5.8, "middle": 4.1, "highest": 4.9}, "thermal_pressure_at_300_K_MPa_per_K": 0.51, "zero_point_swelling_percent_of_volume": 0.3, "volume_at_300_K_Å3_per_atom": 28.52, "density_at_300_K_g_per_cm3": 5.57, "static_bulk_modulus_GPa": 54, "bulk_modulus_at_0_K_GPa": 53, "bulk_modulus_at_300_K_GPa": 53, "heat_capacity_at_constant_pressure_at_300_K_J_per_K_mol_atoms": 24.1, "specific_heat_at_300_K_J_per_g_K": 0.252}, "measured": ["The measured bulk modulus is 53.4 GPa (quoted by Grünwald et al., arXiv:1201.2992, 2012).", "The measured heat capacity is 24.7 J/(K·mol of atoms), at 298 K (quoted by Naydenov and Pritula, arXiv:2312.01095, 2023).", "The measured linear thermal expansion is 2.76 × 10⁻⁶/K, along c, at 300 K (quoted by Adachi, Properties of Semiconductor Alloys, 2009).", "The measured linear thermal expansion is 4.13 × 10⁻⁶/K, in the basal plane, at 300 K (quoted by Adachi, Properties of Semiconductor Alloys, 2009).", "Measured: bulk modulus 53 GPa (wurtzite).", "Measured: bulk modulus 53.7 GPa (wurtzite).", "Measured: bulk modulus 55 GPa.", "Measured: density 5.6738 g/cm³ (wurtzite, 298 K, X-ray density).", "Measured: density 5.66 g/cm³ (cadmoselite, wurtzite type, X-ray density).", "Measured: heat capacity 49.6 J/(mol K) (wurtzite, 298 K).", "Measured: heat capacity 48.8 J/(mol K), or 24.4 J/(K·mol of atoms) (wurtzite, 298 K).", "Measured: heat capacity 48.8 J/(mol K) (300 K).", "Measured: linear thermal expansion coefficient 3.8 10⁻⁶/K (300 K).", "Measured: linear thermal expansion coefficient 3.7 10⁻⁶/K (wurtzite, in the basal plane, 300 K).", "Measured: linear thermal expansion coefficient 4.4 10⁻⁶/K (wurtzite, in the basal plane, 300 K).", "Measured: linear thermal expansion coefficient 2.8 10⁻⁶/K (hexagonal, single crystal, along c).", "Measured: linear thermal expansion coefficient 2.9 10⁻⁶/K (hexagonal, along c).", "Measured: volume 28.05 Å³/atom (diffraction)."], "ground_state": {"method": "r²SCAN+rVV10", "program": "dft", "energy_above_hull_meV_per_atom": 0, "magnetic_order": "none"}, "notes_on_the_results": {"notes": ["As a check, a set that samples the zone more coarsely (8 special wavevectors, in supercells of up to 24 atoms) gives a mean coefficient of 3.4 × 10⁻⁶/K and a mean Grüneisen parameter of 0.39. Along an axis the two sets' coefficients differ by up to 0.3 × 10⁻⁶/K. Both sets were chosen by the learned potentials PET-OMAD and PET-MAD, which give 4.8 and 8.4 × 10⁻⁶/K for the mean coefficient, on structures that the potentials relaxed and DFT didn't.", "At 100 K these wavevectors give a mean coefficient of 0.3 × 10⁻⁶/K, which may be far off and isn't counted as a result, since they stand poorly for the lowest modes.", "In the coarser set of wavevectors, the Grüneisen parameters of the groups of modes differ by up to 0.12, and their mean frequencies by up to 1%.", "Modes with a negative Grüneisen parameter, which stiffen as the crystal swells, take 5.9 × 10⁻⁶/K from the mean coefficient, which is 65% of what the rest adds. In the coarser set that share is 62%. They lie at 40 cm⁻¹ on average, with 69% of their kinetic energy on Cd.", "In DFT the crystal passes our test of stability at the wavevectors that give these numbers, near the volume that zero-point motion gives it. It is stable throughout the zone in the learned potentials PET-OMAD, PET-MAD and PET-OMat, on structures that the potentials relaxed and DFT didn't.", "A separate calculation of its harmonic spectrum, by frozen waves, found no imaginary mode at its own wavevectors.", "The remaining notes are on the crystal's structure and ground state.", "At its size, the gap in r²SCAN+rVV10 is typically 20 to 40% too narrow, by our tests, and can be under half the real one."]}, "run_times": {"this_property": ["The learned potential PET-OMAD, relaxation, and quasi-harmonic phonons in supercells (4-atom unit cell): 99 s on 4 vCPUs (AMD EPYC).", "The learned potential PET-MAD, relaxation, and quasi-harmonic phonons in supercells (4-atom unit cell): 2.4 min on 4 vCPUs (AMD EPYC).", "The learned potential PET-OMat, relaxation, and quasi-harmonic phonons in supercells (4-atom unit cell): 1.7 min on 4 vCPUs (AMD EPYC).", "r²SCAN+rVV10 single point, 52 runs: from 12 s (4 atoms, 245 k-points) to 5.8 min (8 atoms, 112 k-points) on 4 vCPUs (Intel Xeon), summing to 1.7 h.", "r²SCAN+rVV10 single point, 292 runs (24 atoms): from 87 s (30 k-points) to 11 min (48 k-points) on 16 vCPUs (Intel Xeon), summing to 17 h.", "Together these used 282 vCPU-hours."]}}